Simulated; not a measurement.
{"formula": "Ba4Ge3S9Cl2", "space_group": "P6_3", "property": "formation and cohesive energy", "units": {"formation energy": "eV per atom", "cohesive energy": "eV per atom"}, "notes": ["The measured volume is a single paper's, mostly at room temperature, and other papers' can differ from it by 1 or 2%.", "These energies are for 0 K, without zero-point motion, and without spin–orbit coupling unless their method names it.", "The starting structure is a measured one from the Crystallography Open Database, with 36 atoms in the primitive cell.", "A method without structure_from relaxed the crystal itself. Its time sums all of its runs on this crystal, with any search of magnetic orders. A method with structure_from starts from that ground state, whose runs its time leaves out, and so does one with relaxed_again_from, which then relaxes the crystal by its own method. Runs on elements and free atoms, which many crystals share, are mostly left out too. Machines differ, so like runs' times can differ severalfold. K-points are counted before symmetry."], "calculated": {"the local density approximation": [{"method": "LDA", "program": "our DFT code", "notes": ["Its PAW files were made for PBE, and in tests two programs' LDA formation energies typically differed by 0.01 eV per atom, and by 0.02 in oxides."], "values": {"formation energy": -1.464}, "volume_above_measured_percent": -6.8, "vCPU_hours": 0.68, "longest_run": "Our DFT code, LDA single point (36 atoms, 18 k-points, spin-polarised): 85 s on 4 vCPUs (Intel Xeon)"}], "GGAs": [{"method": "BLYP", "program": "our DFT code", "values": {"formation energy": -1.448}, "volume_above_measured_percent": 12.9, "vCPU_hours": 0.56, "longest_run": "Our DFT code, BLYP single point (36 atoms, 18 k-points, spin-polarised): 98 s on 4 vCPUs (Intel Xeon)"}, {"method": "PBE", "program": "VASP 6.6.1", "values": {"formation energy": -1.403}, "volume_above_measured_percent": 4.9}, {"method": "PBE", "program": "our DFT code", "values": {"formation energy": -1.41}, "volume_above_measured_percent": 5.0, "vCPU_hours": 0.58, "longest_run": "Our DFT code, PBE single point (36 atoms, 18 k-points, spin-polarised): 57 s on 4 vCPUs (AMD EPYC)"}, {"method": "PBEsol", "program": "our DFT code", "values": {"formation energy": -1.425}, "volume_above_measured_percent": -2.3, "vCPU_hours": 0.62, "longest_run": "Our DFT code, PBEsol single point (36 atoms, 18 k-points, spin-polarised): 58 s on 4 vCPUs (AMD EPYC)"}, {"method": "PBEsol", "program": "VASP 6.6.1", "values": {"formation energy": -1.421}, "volume_above_measured_percent": -2.2}, {"method": "revPBE", "program": "our DFT code", "values": {"formation energy": -1.361}, "volume_above_measured_percent": 10.5, "vCPU_hours": 0.51, "longest_run": "Our DFT code, revPBE single point (36 atoms, 18 k-points, spin-polarised): 59 s on 4 vCPUs (AMD EPYC)"}, {"method": "RPBE", "program": "our DFT code", "values": {"formation energy": -1.364}, "volume_above_measured_percent": 12.3, "vCPU_hours": 0.53, "longest_run": "Our DFT code, RPBE single point (36 atoms, 18 k-points, spin-polarised): 59 s on 4 vCPUs (AMD EPYC)"}], "GGAs with dispersion forces": [{"method": "BEEF-vdW", "program": "VASP 6.6.1", "values": {"formation energy": -1.481}, "volume_above_measured_percent": 6.6}, {"method": "optB86b-vdW", "program": "VASP 6.6.1", "values": {"formation energy": -1.498}, "volume_above_measured_percent": -1.2}, {"method": "optB88-vdW", "program": "VASP 6.6.1", "values": {"formation energy": -1.53}, "volume_above_measured_percent": 0.5}, {"method": "PBE+D3", "program": "our DFT code", "values": {"formation energy": -1.475}, "volume_above_measured_percent": -1.2, "vCPU_hours": 0.44, "longest_run": "Our DFT code, PBE+D3 single point (36 atoms, 18 k-points, spin-polarised): 59 s on 4 vCPUs (AMD EPYC)"}, {"method": "rev-vdW-DF2", "program": "VASP 6.6.1", "values": {"formation energy": -1.484}, "volume_above_measured_percent": -0.6}, {"method": "revPBE+D3", "program": "our DFT code", "values": {"formation energy": -1.494}, "volume_above_measured_percent": -2.0, "vCPU_hours": 0.58, "longest_run": "Our DFT code, revPBE+D3 single point (36 atoms, 18 k-points, spin-polarised): 60 s on 4 vCPUs (AMD EPYC)"}, {"method": "rVV10", "program": "VASP 6.6.1", "values": {"formation energy": -1.479}, "volume_above_measured_percent": 1.4}, {"method": "vdW-DF-cx", "program": "VASP 6.6.1", "values": {"formation energy": -1.483}, "volume_above_measured_percent": -2.4}, {"method": "vdW-DF2", "program": "VASP 6.6.1", "values": {"formation energy": -1.545}, "volume_above_measured_percent": 9.5}, {"method": "vdW-DF3-opt2", "program": "VASP 6.6.1", "values": {"formation energy": -1.487}, "volume_above_measured_percent": -1.6}], "meta-GGAs": [{"method": "LAK", "program": "VASP 6.6.1", "values": {"formation energy": -1.638}, "volume_above_measured_percent": 4.8}, {"method": "MS2", "program": "VASP 6.6.1", "values": {"formation energy": -1.543}, "volume_above_measured_percent": 2.1}, {"method": "r²SCAN", "program": "our DFT code", "values": {"formation energy": -1.613, "cohesive energy": 4.33}, "volume_above_measured_percent": 2.4, "vCPU_hours": 0.61, "longest_run": "Our DFT code, r²SCAN single point with band energies (36 atoms, 18 k-points, bands at 24 k-points): 41 s on 16 vCPUs (AMD EPYC)"}, {"method": "r²SCAN", "program": "VASP 6.6.1", "values": {"formation energy": -1.611, "cohesive energy": 4.31}, "volume_above_measured_percent": 2.4}, {"method": "r²SCAN", "program": "ABINIT 10.8.3", "values": {"formation energy": -1.595}, "volume_above_measured_percent": 3.4}, {"method": "r²SCAN+D3", "program": "our DFT code", "values": {"formation energy": -1.637}, "volume_above_measured_percent": -0.3, "vCPU_hours": 0.82, "longest_run": "Our DFT code, r²SCAN+D3 relaxation (36 atoms, 18 k-points, 7 steps): 42 s on 16 vCPUs (AMD EPYC)"}, {"method": "r²SCAN+D4", "program": "our DFT code", "values": {"formation energy": -1.63}, "volume_above_measured_percent": 0.4, "vCPU_hours": 0.91, "longest_run": "Our DFT code, r²SCAN+D4 single point with band energies (36 atoms, 18 k-points, bands at 36 k-points): 60 s on 16 vCPUs (AMD EPYC)"}, {"method": "r²SCAN+rVV10", "program": "our DFT code", "values": {"formation energy": -1.633, "cohesive energy": 4.49}, "volume_above_measured_percent": -0.6, "vCPU_hours": 0.84, "longest_run": "Our DFT code, r²SCAN+rVV10 single point with band energies (36 atoms, 18 k-points, bands at 26 k-points): 51 s on 16 vCPUs (AMD EPYC)"}, {"method": "r²SCAN-L", "program": "VASP 6.6.1", "notes": ["In our tests this functional took one or more elements, which it isn't run on, to energies that seem too low by over 0.1 eV per atom. A compound could do the same."], "values": {"formation energy": -1.559}, "volume_above_measured_percent": 1.4}, {"method": "SCAN", "program": "VASP 6.6.1", "values": {"formation energy": -1.609}, "volume_above_measured_percent": 1.6}], "hybrid functionals": [{"method": "B3LYP", "program": "our DFT code", "values": {"formation energy": -1.58}, "volume_above_measured_percent": 9.7, "vCPU_hours": 1.5, "longest_run": "Our DFT code, B3LYP relaxation (36 atoms, 2×2×2 k-mesh, 7 steps): 90 s on 32 vCPUs (Intel Xeon)"}, {"method": "HSE06", "program": "our DFT code", "values": {"formation energy": -1.536}, "volume_above_measured_percent": 3.5, "vCPU_hours": 1.8, "longest_run": "Our DFT code, HSE06 relaxation (36 atoms, 2×2×2 k-mesh, 7 steps): 88 s on 32 vCPUs (Intel Xeon)"}, {"method": "HSE06", "program": "VASP 6.6.1", "values": {"formation energy": -1.537}, "volume_above_measured_percent": 2.9}, {"method": "HSE06+D3", "program": "our DFT code", "values": {"formation energy": -1.623}, "volume_above_measured_percent": -3.9, "vCPU_hours": 2.0, "longest_run": "Our DFT code, HSE06+D3 relaxation (36 atoms, 2×2×2 k-mesh, 7 steps): 1.8 min on 32 vCPUs (Intel Xeon)"}, {"method": "HSEsol", "program": "our DFT code", "values": {"formation energy": -1.554}, "volume_above_measured_percent": -1.6, "vCPU_hours": 4.9, "longest_run": "Our DFT code, HSEsol relaxation (36 atoms, 2×2×2 k-mesh, 6 steps): 6.7 min on 32 vCPUs (AMD EPYC)"}, {"method": "PBE0", "program": "our DFT code", "values": {"formation energy": -1.553}, "volume_above_measured_percent": 3.2, "vCPU_hours": 1.4, "longest_run": "Our DFT code, PBE0 relaxation (36 atoms, 2×2×2 k-mesh, 7 steps): 64 s on 32 vCPUs (AMD EPYC)"}, {"method": "r²SCAN0", "program": "our DFT code", "values": {"formation energy": -1.68}, "volume_above_measured_percent": 1.8, "vCPU_hours": 1.6, "longest_run": "Our DFT code, r²SCAN0 relaxation (36 atoms, 2×2×2 k-mesh, 6 steps): 69 s on 32 vCPUs (AMD EPYC)"}, {"method": "r²SCANh", "program": "our DFT code", "values": {"formation energy": -1.641}, "volume_above_measured_percent": 2.2, "vCPU_hours": 1.3, "longest_run": "Our DFT code, r²SCANh relaxation (36 atoms, 2×2×2 k-mesh, 5 steps): 56 s on 32 vCPUs (Intel Xeon)"}]}, "without_a_value": [{"methods": ["AM05 in VASP"], "why": "It ran, and gave no value of this that we count. Its report says: Elemental S couldn't be calculated in AM05, so there is no formation energy."}, {"methods": ["revTPSS in VASP"], "why": "It gave no result. It was stopped before it finished."}, {"methods": ["OFR2 in VASP"], "why": "Our set-up doesn't run it."}]}